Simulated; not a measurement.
{"material": "amorphous Al₀.₈Hf₀.₂O₁.₆ on GaN", "family": "amorphous insulators on GaN and silicon carbide", "design": {"channel": "GaN", "host": "Al", "guest": "Hf", "share": 0.2, "nitrogen": 0}, "what": "one periodic stack of amorphous Al₀.₈Hf₀.₂O₁.₆ and GaN(0001), with two interfaces", "formula": "Al36Ga120Hf9H18N120O81", "method": "Quenched from the melt with the learned potential PET-MAD, and partly relaxed in r²SCAN with the channel's inner planes held. The barriers use this stack's line-up, HSE06 edges for the channel, and dielectric-dependent PBE0 edges for the vibrating glass. The channel is two mirrored halves, whose backs are capped with hydrogen and face each other across a gap.", "check_against_measurements": {"summary": "Barriers for holes were compared with 18 photoemission values from three groups, mostly of simple oxides on GaN. A change of insulator within one group's values was 0.63 eV off, against 1.03 eV for predicting no change, but among the metal oxides alone it was hardly better than predicting no change. Barriers for electrons failed the same check (1.6 eV off, no better than no change), and oxynitrides, the interface's own dipole and the other properties are unchecked.", "properties": {"barrier for holes": {"bar": "missed, with an error in a change of 0.63 eV, where 0.5 was allowed and predicting no change gives 1.03", "least_change_taken_as_resolved": "0.65 eV"}}, "failed": {"barrier for electrons": "an error in a change of 1.63 eV, against a bar of 0.50 and 1.60 for predicting no change"}}, "known_limit": "Against 12 measured cases on GaN and SiC, ten of this method's conduction edges were within about 0.8 eV, as often high as low. MgO's was about 3 eV too low, and that of an oxide of Al and Ti 1.5 eV too high. So a change in the barrier for electrons between insulators was no better than predicting none.", "caveats": ["By our own rule, a cell is partly crystallised if its cations' strongest Bragg peak is over half a perfect crystal's. Glassy ones have 0.15 to 0.4 of it, and some lie between.", "The hybrid's gaps of these glasses can miss those of real films by about 2 eV either way. Silica's is 9.9 eV against a measured 8.9 (Afanas'ev and Stesmans, 2000), and MgO's barriers on GaN are 2.3 eV for holes and 0.1 for electrons, against a measured 1.2 and 2.8 (Supardan and colleagues, 2019)."], "against_photoemission": "This very pair wasn't compared. In the check's Al₂O₃ on GaN, the insulator's conduction edge over the channel's valence edge is 0.13 eV above the median of 3 series of measurements (whose values span 0.8 eV), and the barrier for holes is within 0.1 eV of the median of 2 series of measurements (whose values span 0.8 eV). This design may miss by another amount.", "quench_ps": 13.8, "partly_crystallised": false, "strongest_bragg_peak_of_the_cations": 0.215, "barriers_ev": {"electrons": 1.716, "holes": 2.208}, "r2scan_gap_at_one_k_point_ev": 2.219, "largest_force_left_ev_angstrom": 0.116, "structure_from_learned_potential": {"lattice_angstrom": [[9.567, 5.524, 0.0], [-9.567, 5.524, 0.0], [0.0, 0.0, 45.527]], "sites_fractional": [["Ga", 0.0019, 0.5032, 0.6152], ["Ga", 0.1656, 0.8397, 0.6158], ["Ga", 0.9969, 0.9999, 0.6161], ["Ga", 0.1675, 0.3392, 0.6174], ["Ga", 0.3326, 0.6691, 0.6142], ["Ga", 0.3275, 0.1646, 0.6182], ["Ga", 0.4995, 0.4945, 0.6164], ["Ga", 0.6626, 0.8333, 0.6143], ["Ga", 0.5008, 0.0013, 0.6181], ["Ga", 0.6705, 0.332, 0.6154], ["Ga", 0.8297, 0.6647, 0.6171], ["Ga", 0.8362, 0.1702, 0.6171], ["N", 0.1661, 0.6715, 0.6018], ["N", 0.335, 0.0015, 0.6027], ["N", 0.1621, 0.1688, 0.6025], ["N", 0.3382, 0.5041, 0.6019], ["N", 0.4995, 0.8365, 0.6014], ["N", 0.4992, 0.3276, 0.6027], ["N", 0.6641, 0.6647, 0.6023], ["N", 0.8315, 0.0009, 0.6025], ["N", 0.6672, 0.1651, 0.6024], ["N", 0.8345, 0.503, 0.6019], ["N", 0.9958, 0.8317, 0.6021], ["N", 0.0019, 0.3374, 0.6017], ["Ga", 0.1664, 0.6674, 0.559], ["Ga", 0.3342, 0.0006, 0.5598], ["Ga", 0.1663, 0.1673, 0.5598], ["Ga", 0.334, 0.5002, 0.5593], ["Ga", 0.5, 0.8343, 0.5589], ["Ga", 0.4994, 0.3319, 0.5597], ["Ga", 0.6662, 0.6658, 0.5593], ["Ga", 0.8337, 0.0008, 0.5594], ["Ga", 0.6666, 0.1659, 0.5596], ["Ga", 0.8337, 0.5008, 0.5592], ["Ga", 0.9993, 0.8328, 0.5593], ["Ga", 0.0007, 0.3337, 0.5593], ["N", 0.0, 0.5, 0.5452], ["N", 0.1667, 0.8333, 0.5452], ["N", 0.0, 0.0, 0.5452], ["N", 0.1667, 0.3333, 0.5452], ["N", 0.3333, 0.6667, 0.5452], ["N", 0.3333, 0.1667, 0.5452], ["N", 0.5, 0.5, 0.5452], ["N", 0.6667, 0.8333, 0.5452], ["N", 0.5, 0.0, 0.5452], ["N", 0.6667, 0.3333, 0.5452], ["N", 0.8333, 0.6667, 0.5452], ["N", 0.8333, 0.1667, 0.5452], ["Ga", 0.0, 0.5, 0.5022], ["Ga", 0.1667, 0.8333, 0.5022], ["Ga", 0.0, 0.0, 0.5022], ["Ga", 0.1667, 0.3333, 0.5022], ["Ga", 0.3333, 0.6667, 0.5022], ["Ga", 0.3333, 0.1667, 0.5022], ["Ga", 0.5, 0.5, 0.5022], ["Ga", 0.6667, 0.8333, 0.5022], ["Ga", 0.5, 0.0, 0.5022], ["Ga", 0.6667, 0.3333, 0.5022], ["Ga", 0.8333, 0.6667, 0.5022], ["Ga", 0.8333, 0.1667, 0.5022], ["N", 0.1667, 0.6667, 0.4881], ["N", 0.3333, 1.0, 0.4881], ["N", 0.1667, 0.1667, 0.4881], ["N", 0.3333, 0.5, 0.4881], ["N", 0.5, 0.8333, 0.4881], ["N", 0.5, 0.3333, 0.4881], ["N", 0.6667, 0.6667, 0.4881], ["N", 0.8333, 1.0, 0.4881], ["N", 0.6667, 0.1667, 0.4881], ["N", 0.8333, 0.5, 0.4881], ["N", 0.0, 0.8333, 0.4881], ["N", 1.0, 0.3333, 0.4881], ["Ga", 0.1667, 0.6667, 0.4451], ["Ga", 0.3333, 1.0, 0.4451], ["Ga", 0.1667, 0.1667, 0.4451], ["Ga", 0.3333, 0.5, 0.4451], ["Ga", 0.5, 0.8333, 0.4451], ["Ga", 0.5, 0.3333, 0.4451], ["Ga", 0.6667, 0.6667, 0.4451], ["Ga", 0.8333, 1.0, 0.4451], ["Ga", 0.6667, 0.1667, 0.4451], ["Ga", 0.8333, 0.5, 0.4451], ["Ga", 0.0, 0.8333, 0.4451], ["Ga", 1.0, 0.3333, 0.4451], ["N", 0.0, 0.5, 0.4311], ["N", 0.1667, 0.8333, 0.4311], ["N", 0.0, 0.0, 0.4311], ["N", 0.1667, 0.3333, 0.4311], ["N", 0.3333, 0.6667, 0.4311], ["N", 0.3333, 0.1667, 0.4311], ["N", 0.5, 0.5, 0.4311], ["N", 0.6667, 0.8333, 0.4311], ["N", 0.5, 0.0, 0.4311], ["N", 0.6667, 0.3333, 0.4311], ["N", 0.8333, 0.6667, 0.4311], ["N", 0.8333, 0.1667, 0.4311], ["Ga", 0.0, 0.5, 0.3881], ["Ga", 0.1667, 0.8333, 0.3881], ["Ga", 0.0, 0.0, 0.3881], ["Ga", 0.1667, 0.3333, 0.3881], ["Ga", 0.3333, 0.6667, 0.3881], ["Ga", 0.3333, 0.1667, 0.3881], ["Ga", 0.5, 0.5, 0.3881], ["Ga", 0.6667, 0.8333, 0.3881], ["Ga", 0.5, 0.0, 0.3881], ["Ga", 0.6667, 0.3333, 0.3881], ["Ga", 0.8333, 0.6667, 0.3881], ["Ga", 0.8333, 0.1667, 0.3881], ["N", 0.1667, 0.6667, 0.374], ["N", 0.3333, 1.0, 0.374], ["N", 0.1667, 0.1667, 0.374], ["N", 0.3333, 0.5, 0.374], ["N", 0.5, 0.8333, 0.374], ["N", 0.5, 0.3333, 0.374], ["N", 0.6667, 0.6667, 0.374], ["N", 0.8333, 1.0, 0.374], ["N", 0.6667, 0.1667, 0.374], ["N", 0.8333, 0.5, 0.374], ["N", 0.0, 0.8333, 0.374], ["N", 1.0, 0.3333, 0.374], ["H", 0.3333, 1.0, 0.3516], ["H", 0.1667, 0.1667, 0.3516], ["H", 0.3333, 0.5, 0.3516], ["H", 0.5, 0.8333, 0.3516], ["H", 0.6667, 0.6667, 0.3516], ["H", 0.6667, 0.1667, 0.3516], ["H", 0.8333, 0.5, 0.3516], ["H", 0.0, 0.8333, 0.3516], ["H", 1.0, 0.3333, 0.3516], ["Ga", 0.004, 0.5001, 0.9977], ["Ga", 0.1658, 0.8273, 0.0013], ["Ga", 0.9893, 0.982, 0.001], ["Ga", 0.1435, 0.3121, 0.002], ["Ga", 0.3356, 0.6606, 0.9985], ["Ga", 0.3387, 0.1686, 0.0002], ["Ga", 0.4976, 0.4932, 0.0], ["Ga", 0.6681, 0.8374, 0.0007], ["Ga", 0.4957, 0.9921, 0.9965], ["Ga", 0.6743, 0.3376, 0.9983], ["Ga", 0.8424, 0.6818, 0.0013], ["Ga", 0.8447, 0.1616, 0.0023], ["N", 0.1719, 0.6608, 0.0136], ["N", 0.3355, 0.9992, 0.0131], ["N", 0.1648, 0.1554, 0.0131], ["N", 0.3242, 0.4864, 0.0115], ["N", 0.4953, 0.8294, 0.0138], ["N", 0.5063, 0.3335, 0.0143], ["N", 0.6613, 0.6642, 0.0132], ["N", 0.8342, 0.9944, 0.0167], ["N", 0.6686, 0.1626, 0.0101], ["N", 0.8381, 0.5074, 0.012], ["N", 0.0083, 0.8338, 0.0181], ["N", 0.9953, 0.3362, 0.0175], ["Ga", 0.1671, 0.665, 0.0564], ["Ga", 0.3335, 0.9995, 0.0564], ["Ga", 0.1664, 0.1643, 0.0568], ["Ga", 0.332, 0.4988, 0.0562], ["Ga", 0.4988, 0.8332, 0.0566], ["Ga", 0.5012, 0.3337, 0.057], ["Ga", 0.6661, 0.6667, 0.0567], ["Ga", 0.8338, 0.9993, 0.0584], ["Ga", 0.6663, 0.1657, 0.0556], ["Ga", 0.835, 0.5014, 0.0559], ["Ga", 0.0012, 0.8337, 0.059], ["Ga", 0.9996, 0.3346, 0.0586], ["N", 0.0, 0.5, 0.0711], ["N", 0.1667, 0.8333, 0.0711], ["N", 0.0, 0.0, 0.0711], ["N", 0.1667, 0.3333, 0.0711], ["N", 0.3333, 0.6667, 0.0711], ["N", 0.3333, 0.1667, 0.0711], ["N", 0.5, 0.5, 0.0711], ["N", 0.6667, 0.8333, 0.0711], ["N", 0.5, 0.0, 0.0711], ["N", 0.6667, 0.3333, 0.0711], ["N", 0.8333, 0.6667, 0.0711], ["N", 0.8333, 0.1667, 0.0711], ["Ga", 0.0, 0.5, 0.1141], ["Ga", 0.1667, 0.8333, 0.1141], ["Ga", 0.0, 0.0, 0.1141], ["Ga", 0.1667, 0.3333, 0.1141], ["Ga", 0.3333, 0.6667, 0.1141], ["Ga", 0.3333, 0.1667, 0.1141], ["Ga", 0.5, 0.5, 0.1141], ["Ga", 0.6667, 0.8333, 0.1141], ["Ga", 0.5, 0.0, 0.1141], ["Ga", 0.6667, 0.3333, 0.1141], ["Ga", 0.8333, 0.6667, 0.1141], ["Ga", 0.8333, 0.1667, 0.1141], ["N", 0.1667, 0.6667, 0.1282], ["N", 0.3333, 1.0, 0.1282], ["N", 0.1667, 0.1667, 0.1282], ["N", 0.3333, 0.5, 0.1282], ["N", 0.5, 0.8333, 0.1282], ["N", 0.5, 0.3333, 0.1282], ["N", 0.6667, 0.6667, 0.1282], ["N", 0.8333, 1.0, 0.1282], ["N", 0.6667, 0.1667, 0.1282], ["N", 0.8333, 0.5, 0.1282], ["N", 0.0, 0.8333, 0.1282], ["N", 1.0, 0.3333, 0.1282], ["Ga", 0.1667, 0.6667, 0.1711], ["Ga", 0.3333, 1.0, 0.1711], ["Ga", 0.1667, 0.1667, 0.1711], ["Ga", 0.3333, 0.5, 0.1711], ["Ga", 0.5, 0.8333, 0.1711], ["Ga", 0.5, 0.3333, 0.1711], ["Ga", 0.6667, 0.6667, 0.1711], ["Ga", 0.8333, 1.0, 0.1711], ["Ga", 0.6667, 0.1667, 0.1711], ["Ga", 0.8333, 0.5, 0.1711], ["Ga", 0.0, 0.8333, 0.1711], ["Ga", 1.0, 0.3333, 0.1711], ["N", 0.0, 0.5, 0.1852], ["N", 0.1667, 0.8333, 0.1852], ["N", 0.0, 0.0, 0.1852], ["N", 0.1667, 0.3333, 0.1852], ["N", 0.3333, 0.6667, 0.1852], ["N", 0.3333, 0.1667, 0.1852], ["N", 0.5, 0.5, 0.1852], ["N", 0.6667, 0.8333, 0.1852], ["N", 0.5, 0.0, 0.1852], ["N", 0.6667, 0.3333, 0.1852], ["N", 0.8333, 0.6667, 0.1852], ["N", 0.8333, 0.1667, 0.1852], ["Ga", 0.0, 0.5, 0.2282], ["Ga", 0.1667, 0.8333, 0.2282], ["Ga", 0.0, 0.0, 0.2282], ["Ga", 0.1667, 0.3333, 0.2282], ["Ga", 0.3333, 0.6667, 0.2282], ["Ga", 0.3333, 0.1667, 0.2282], ["Ga", 0.5, 0.5, 0.2282], ["Ga", 0.6667, 0.8333, 0.2282], ["Ga", 0.5, 0.0, 0.2282], ["Ga", 0.6667, 0.3333, 0.2282], ["Ga", 0.8333, 0.6667, 0.2282], ["Ga", 0.8333, 0.1667, 0.2282], ["N", 0.1667, 0.6667, 0.2422], ["N", 0.3333, 1.0, 0.2422], ["N", 0.1667, 0.1667, 0.2422], ["N", 0.3333, 0.5, 0.2422], ["N", 0.5, 0.8333, 0.2422], ["N", 0.5, 0.3333, 0.2422], ["N", 0.6667, 0.6667, 0.2422], ["N", 0.8333, 1.0, 0.2422], ["N", 0.6667, 0.1667, 0.2422], ["N", 0.8333, 0.5, 0.2422], ["N", 0.0, 0.8333, 0.2422], ["N", 1.0, 0.3333, 0.2422], ["H", 0.3333, 1.0, 0.2646], ["H", 0.1667, 0.1667, 0.2646], ["H", 0.3333, 0.5, 0.2646], ["H", 0.5, 0.8333, 0.2646], ["H", 0.6667, 0.6667, 0.2646], ["H", 0.6667, 0.1667, 0.2646], ["H", 0.8333, 0.5, 0.2646], ["H", 0.0, 0.8333, 0.2646], ["H", 1.0, 0.3333, 0.2646], ["O", 0.1498, 0.8366, 0.6577], ["O", 0.5214, 0.2566, 0.6984], ["O", 0.5927, 0.5427, 0.8535], ["O", 0.767, 0.0774, 0.8819], ["O", 0.168, 0.422, 0.8673], ["Al", 0.1462, 0.9368, 0.8312], ["Hf", 0.1081, 0.0907, 0.8998], ["Al", 0.1634, 0.1832, 0.8355], ["O", 0.1904, 0.6981, 0.7058], ["O", 0.7057, 0.8044, 0.8132], ["O", 0.8079, 0.4562, 0.7073], ["O", 0.4248, 0.9628, 0.9554], ["Al", 0.7686, 0.6775, 0.8401], ["Al", 0.6157, 0.6191, 0.8892], ["O", 0.7757, 0.1707, 0.9398], ["O", 0.9987, 0.4436, 0.96], ["O", 0.232, 0.5859, 0.8105], ["Al", 0.9614, 0.6674, 0.7715], ["O", 0.8386, 0.2387, 0.771], ["O", 0.1022, 0.2472, 0.7512], ["O", 0.3918, 0.0023, 0.7288], ["O", 0.6516, 0.4915, 0.9085], ["Al", 0.5046, 0.3079, 0.7336], ["O", 0.9955, 0.1885, 0.973], ["Hf", 0.5441, 0.0791, 0.6983], ["O", 0.8538, 0.5895, 0.8601], ["O", 0.7542, 0.5897, 0.8064], ["O", 0.7389, 0.783, 0.8691], ["O", 0.8781, 0.9949, 0.7714], ["O", 0.3446, 0.21, 0.753], ["Al", 0.1866, 0.7061, 0.7989], ["Al", 0.9644, 0.2855, 0.9464], ["Al", 0.9659, 0.1839, 0.7775], ["O", 0.3251, 0.5745, 0.7449], ["Al", 0.3928, 0.174, 0.7886], ["O", 0.6743, 0.9161, 0.9651], ["O", 0.5585, 0.4851, 0.7246], ["Al", 0.8118, 0.3468, 0.7403], ["Hf", 0.726, 0.9704, 0.9247], ["O", 0.6541, 0.8236, 0.6557], ["Al", 0.3894, 0.8121, 0.9323], ["O", 0.2776, 0.2693, 0.9076], ["Al", 0.6895, 0.43, 0.7867], ["O", 0.9312, 0.7005, 0.9169], ["Al", 0.474, 0.4356, 0.8274], ["O", 0.1284, 0.0339, 0.7097], ["Al", 0.1171, 0.7925, 0.9282], ["O", 0.2688, 0.3494, 0.7101], ["O", 0.24, 0.7623, 0.9128], ["Hf", 0.8936, 0.3554, 0.6815], ["Al", 0.825, 0.5353, 0.8972], ["O", 0.0287, 0.2587, 0.9137], ["Al", 0.1705, 0.6927, 0.6688], ["O", 0.0248, 0.5318, 0.6564], ["Al", 0.1987, 0.1835, 0.7297], ["Hf", 0.6975, 0.933, 0.849], ["O", 0.6769, 0.3621, 0.9573], ["Al", 0.8505, 0.7899, 0.934], ["O", 0.7888, 0.8219, 0.7074], ["O", 0.8317, 0.3773, 0.9005], ["O", 0.0241, 0.1448, 0.8625], ["O", 0.6088, 0.7363, 0.7545], ["Al", 0.8847, 0.5009, 0.8304], ["O", 0.4912, 0.4486, 0.6568], ["O", 0.3811, 0.2035, 0.9602], ["O", 0.7563, 0.0879, 0.8209], ["Al", 0.8702, 0.8626, 0.7955], ["Al", 0.345, 0.4373, 0.676], ["O", 0.4956, 0.4863, 0.9579], ["Al", 0.8043, 0.8201, 0.6706], ["O", 0.1992, 0.3911, 0.6553], ["O", 0.9704, 0.9502, 0.6565], ["O", 0.1437, 0.7441, 0.7633], ["O", 0.9134, 0.9601, 0.9194], ["O", 0.8921, 0.7798, 0.7642], ["Al", 0.3707, 0.0728, 0.9364], ["O", 0.2275, 0.0959, 0.8087], ["O", 0.4372, 0.5551, 0.9006], ["Al", 0.1383, 0.9907, 0.6734], ["O", 0.7871, 0.6555, 0.6585], ["Al", 0.4897, 0.6198, 0.9376], ["O", 0.2511, 0.8628, 0.8227], ["O", 0.5052, 0.8475, 0.8323], ["O", 0.3322, 0.7132, 0.654], ["O", 0.0089, 0.6365, 0.8083], ["O", 0.7425, 0.3504, 0.8146], ["Al", 0.1326, 0.4326, 0.829], ["Al", 0.1711, 0.414, 0.7316], ["Hf", 0.9464, 0.2725, 0.8766], ["O", 0.9627, 0.8547, 0.8252], ["O", 0.7182, 0.3562, 0.6553], ["O", 0.6241, 0.2957, 0.7574], ["O", 0.67, 0.7262, 0.9252], ["Al", 0.7096, 0.1916, 0.7998], ["O", 0.3241, 0.3299, 0.8485], ["Al", 0.493, 0.7829, 0.675], ["O", 0.5016, 0.8671, 0.7086], ["Hf", 0.3222, 0.8039, 0.7355], ["O", 0.1013, 0.7691, 0.9652], ["O", 0.1698, 0.0373, 0.8624], ["Hf", 0.6645, 0.4641, 0.6822], ["Al", 0.7947, 0.843, 0.7435], ["O", 0.5082, 0.098, 0.8002], ["O", 0.5226, 0.2022, 0.917], ["O", 0.8663, 0.2038, 0.6561], ["Al", 0.3022, 0.4019, 0.8832], ["O", 0.0107, 0.3968, 0.7197], ["O", 0.0847, 0.2634, 0.8106], ["Al", 0.5263, 0.3576, 0.9386], ["O", 0.967, 0.4059, 0.842], ["O", 0.3881, 0.6785, 0.9564], ["Al", 0.4262, 0.9273, 0.8127], ["O", 0.8721, 0.818, 0.9716], ["Hf", 0.5014, 0.7154, 0.7934], ["Al", 0.7016, 0.2694, 0.9272], ["O", 0.74, 0.2017, 0.7123], ["O", 0.277, 0.1289, 0.656], ["O", 0.8493, 0.496, 0.7632], ["O", 0.1937, 0.9826, 0.9225], ["O", 0.4495, 0.6145, 0.6913], ["O", 0.4338, 0.5313, 0.804], ["O", 0.5193, 0.9963, 0.6584], ["Al", 0.4873, 0.5998, 0.7285], ["O", 0.5078, 0.3412, 0.8018], ["O", 0.5358, 0.863, 0.9096], ["O", 0.3919, 0.8171, 0.7814]]}, "structure_after_r2scan": {"lattice_angstrom": [[9.567, 5.524, 0.0], [-9.567, 5.524, 0.0], [0.0, 0.0, 45.527]], "sites_fractional": [["Ga", 0.0019, 0.5035, 0.6152], ["Ga", 0.1658, 0.8399, 0.6159], ["Ga", 0.9974, 0.0005, 0.6161], ["Ga", 0.168, 0.3399, 0.6174], ["Ga", 0.3328, 0.6697, 0.6143], ["Ga", 0.3276, 0.1644, 0.618], ["Ga", 0.4994, 0.4949, 0.6163], ["Ga", 0.6628, 0.8335, 0.6143], ["Ga", 0.5011, 0.0013, 0.6181], ["Ga", 0.6702, 0.3323, 0.6155], ["Ga", 0.8302, 0.6655, 0.617], ["Ga", 0.8365, 0.1707, 0.617], ["N", 0.1663, 0.6718, 0.6018], ["N", 0.3353, 0.0013, 0.6027], ["N", 0.1625, 0.1693, 0.6026], ["N", 0.3385, 0.5049, 0.6019], ["N", 0.4998, 0.8367, 0.6015], ["N", 0.4993, 0.3283, 0.6028], ["N", 0.6644, 0.6651, 0.6023], ["N", 0.8319, 0.0012, 0.6026], ["N", 0.6673, 0.1654, 0.6025], ["N", 0.8347, 0.5036, 0.6021], ["N", 0.9963, 0.8324, 0.6022], ["N", 0.0023, 0.3381, 0.6018], ["Ga", 0.1664, 0.6676, 0.559], ["Ga", 0.3343, 0.0006, 0.5599], ["Ga", 0.1662, 0.1674, 0.5598], ["Ga", 0.3341, 0.5003, 0.5593], ["Ga", 0.5, 0.8345, 0.559], ["Ga", 0.4994, 0.3319, 0.5597], ["Ga", 0.6662, 0.6659, 0.5593], ["Ga", 0.8338, 0.0009, 0.5594], ["Ga", 0.6666, 0.166, 0.5597], ["Ga", 0.8337, 0.5009, 0.5592], ["Ga", 0.9993, 0.8329, 0.5593], ["Ga", 0.0007, 0.3338, 0.5594], ["N", 0.0, 0.5, 0.5452], ["N", 0.1667, 0.8333, 0.5452], ["N", 0.0, 0.0, 0.5452], ["N", 0.1667, 0.3333, 0.5452], ["N", 0.3333, 0.6667, 0.5452], ["N", 0.3333, 0.1667, 0.5452], ["N", 0.5, 0.5, 0.5452], ["N", 0.6667, 0.8333, 0.5452], ["N", 0.5, 0.0, 0.5452], ["N", 0.6667, 0.3333, 0.5452], ["N", 0.8333, 0.6667, 0.5452], ["N", 0.8333, 0.1667, 0.5452], ["Ga", 0.0, 0.5, 0.5022], ["Ga", 0.1667, 0.8333, 0.5022], ["Ga", 0.0, 0.0, 0.5022], ["Ga", 0.1667, 0.3333, 0.5022], ["Ga", 0.3333, 0.6667, 0.5022], ["Ga", 0.3333, 0.1667, 0.5022], ["Ga", 0.5, 0.5, 0.5022], ["Ga", 0.6667, 0.8333, 0.5022], ["Ga", 0.5, 0.0, 0.5022], ["Ga", 0.6667, 0.3333, 0.5022], ["Ga", 0.8333, 0.6667, 0.5022], ["Ga", 0.8333, 0.1667, 0.5022], ["N", 0.1667, 0.6667, 0.4881], ["N", 0.3333, 1.0, 0.4881], ["N", 0.1667, 0.1667, 0.4881], ["N", 0.3333, 0.5, 0.4881], ["N", 0.5, 0.8333, 0.4881], ["N", 0.5, 0.3333, 0.4881], ["N", 0.6667, 0.6667, 0.4881], ["N", 0.8333, 1.0, 0.4881], ["N", 0.6667, 0.1667, 0.4881], ["N", 0.8333, 0.5, 0.4881], ["N", 0.0, 0.8333, 0.4881], ["N", 1.0, 0.3333, 0.4881], ["Ga", 0.1667, 0.6667, 0.4451], ["Ga", 0.3333, 1.0, 0.4451], ["Ga", 0.1667, 0.1667, 0.4451], ["Ga", 0.3333, 0.5, 0.4451], ["Ga", 0.5, 0.8333, 0.4451], ["Ga", 0.5, 0.3333, 0.4451], ["Ga", 0.6667, 0.6667, 0.4451], ["Ga", 0.8333, 1.0, 0.4451], ["Ga", 0.6667, 0.1667, 0.4451], ["Ga", 0.8333, 0.5, 0.4451], ["Ga", 0.0, 0.8333, 0.4451], ["Ga", 1.0, 0.3333, 0.4451], ["N", 0.0, 0.5, 0.4311], ["N", 0.1667, 0.8333, 0.4311], ["N", 0.0, 0.0, 0.4311], ["N", 0.1667, 0.3333, 0.4311], ["N", 0.3333, 0.6667, 0.4311], ["N", 0.3333, 0.1667, 0.4311], ["N", 0.5, 0.5, 0.4311], ["N", 0.6667, 0.8333, 0.4311], ["N", 0.5, 0.0, 0.4311], ["N", 0.6667, 0.3333, 0.4311], ["N", 0.8333, 0.6667, 0.4311], ["N", 0.8333, 0.1667, 0.4311], ["Ga", 0.0, 0.5, 0.3881], ["Ga", 0.1667, 0.8333, 0.3881], ["Ga", 0.0, 0.0, 0.3881], ["Ga", 0.1667, 0.3333, 0.3881], ["Ga", 0.3333, 0.6667, 0.3881], ["Ga", 0.3333, 0.1667, 0.3881], ["Ga", 0.5, 0.5, 0.3881], ["Ga", 0.6667, 0.8333, 0.3881], ["Ga", 0.5, 0.0, 0.3881], ["Ga", 0.6667, 0.3333, 0.3881], ["Ga", 0.8333, 0.6667, 0.3881], ["Ga", 0.8333, 0.1667, 0.3881], ["N", 0.1667, 0.6667, 0.374], ["N", 0.3333, 1.0, 0.374], ["N", 0.1667, 0.1667, 0.374], ["N", 0.3333, 0.5, 0.374], ["N", 0.5, 0.8333, 0.374], ["N", 0.5, 0.3333, 0.374], ["N", 0.6667, 0.6667, 0.374], ["N", 0.8333, 1.0, 0.374], ["N", 0.6667, 0.1667, 0.374], ["N", 0.8333, 0.5, 0.374], ["N", 0.0, 0.8333, 0.374], ["N", 1.0, 0.3333, 0.374], ["H", 0.3333, 1.0, 0.3516], ["H", 0.1667, 0.1667, 0.3516], ["H", 0.3333, 0.5, 0.3516], ["H", 0.5, 0.8333, 0.3516], ["H", 0.6667, 0.6667, 0.3516], ["H", 0.6667, 0.1667, 0.3516], ["H", 0.8333, 0.5, 0.3516], ["H", 0.0, 0.8333, 0.3516], ["H", 1.0, 0.3333, 0.3516], ["Ga", 0.0036, 0.5004, 0.9978], ["Ga", 0.1653, 0.8281, 0.0012], ["Ga", 0.9896, 0.9831, 0.0009], ["Ga", 0.1436, 0.313, 0.0017], ["Ga", 0.3357, 0.6617, 0.9985], ["Ga", 0.3388, 0.1695, 0.0001], ["Ga", 0.4976, 0.4942, 0.9999], ["Ga", 0.6685, 0.8389, 0.0005], ["Ga", 0.4958, 0.9928, 0.9964], ["Ga", 0.6739, 0.3385, 0.9984], ["Ga", 0.8423, 0.6827, 0.0011], ["Ga", 0.8444, 0.1622, 0.002], ["N", 0.1719, 0.6618, 0.0135], ["N", 0.3357, 0.0, 0.013], ["N", 0.1649, 0.1565, 0.013], ["N", 0.3244, 0.4875, 0.0115], ["N", 0.4955, 0.8304, 0.0137], ["N", 0.5061, 0.3345, 0.0143], ["N", 0.6614, 0.6652, 0.0132], ["N", 0.835, 0.9957, 0.0166], ["N", 0.6688, 0.1637, 0.0101], ["N", 0.8381, 0.5082, 0.012], ["N", 0.0077, 0.8343, 0.0181], ["N", 0.9953, 0.3364, 0.0175], ["Ga", 0.1671, 0.6652, 0.0564], ["Ga", 0.3335, 0.9996, 0.0563], ["Ga", 0.1663, 0.1644, 0.0567], ["Ga", 0.3317, 0.4988, 0.0561], ["Ga", 0.4988, 0.8334, 0.0565], ["Ga", 0.5012, 0.3338, 0.057], ["Ga", 0.666, 0.6668, 0.0566], ["Ga", 0.8338, 0.9994, 0.0583], ["Ga", 0.6662, 0.1658, 0.0556], ["Ga", 0.835, 0.5016, 0.0559], ["Ga", 0.0012, 0.8338, 0.0589], ["Ga", 0.9995, 0.3346, 0.0585], ["N", 0.0, 0.5, 0.0711], ["N", 0.1667, 0.8333, 0.0711], ["N", 0.0, 0.0, 0.0711], ["N", 0.1667, 0.3333, 0.0711], ["N", 0.3333, 0.6667, 0.0711], ["N", 0.3333, 0.1667, 0.0711], ["N", 0.5, 0.5, 0.0711], ["N", 0.6667, 0.8333, 0.0711], ["N", 0.5, 0.0, 0.0711], ["N", 0.6667, 0.3333, 0.0711], ["N", 0.8333, 0.6667, 0.0711], ["N", 0.8333, 0.1667, 0.0711], ["Ga", 0.0, 0.5, 0.1141], ["Ga", 0.1667, 0.8333, 0.1141], ["Ga", 0.0, 0.0, 0.1141], ["Ga", 0.1667, 0.3333, 0.1141], ["Ga", 0.3333, 0.6667, 0.1141], ["Ga", 0.3333, 0.1667, 0.1141], ["Ga", 0.5, 0.5, 0.1141], ["Ga", 0.6667, 0.8333, 0.1141], ["Ga", 0.5, 0.0, 0.1141], ["Ga", 0.6667, 0.3333, 0.1141], ["Ga", 0.8333, 0.6667, 0.1141], ["Ga", 0.8333, 0.1667, 0.1141], ["N", 0.1667, 0.6667, 0.1282], ["N", 0.3333, 1.0, 0.1282], ["N", 0.1667, 0.1667, 0.1282], ["N", 0.3333, 0.5, 0.1282], ["N", 0.5, 0.8333, 0.1282], ["N", 0.5, 0.3333, 0.1282], ["N", 0.6667, 0.6667, 0.1282], ["N", 0.8333, 1.0, 0.1282], ["N", 0.6667, 0.1667, 0.1282], ["N", 0.8333, 0.5, 0.1282], ["N", 0.0, 0.8333, 0.1282], ["N", 1.0, 0.3333, 0.1282], ["Ga", 0.1667, 0.6667, 0.1711], ["Ga", 0.3333, 1.0, 0.1711], ["Ga", 0.1667, 0.1667, 0.1711], ["Ga", 0.3333, 0.5, 0.1711], ["Ga", 0.5, 0.8333, 0.1711], ["Ga", 0.5, 0.3333, 0.1711], ["Ga", 0.6667, 0.6667, 0.1711], ["Ga", 0.8333, 1.0, 0.1711], ["Ga", 0.6667, 0.1667, 0.1711], ["Ga", 0.8333, 0.5, 0.1711], ["Ga", 0.0, 0.8333, 0.1711], ["Ga", 1.0, 0.3333, 0.1711], ["N", 0.0, 0.5, 0.1852], ["N", 0.1667, 0.8333, 0.1852], ["N", 0.0, 0.0, 0.1852], ["N", 0.1667, 0.3333, 0.1852], ["N", 0.3333, 0.6667, 0.1852], ["N", 0.3333, 0.1667, 0.1852], ["N", 0.5, 0.5, 0.1852], ["N", 0.6667, 0.8333, 0.1852], ["N", 0.5, 0.0, 0.1852], ["N", 0.6667, 0.3333, 0.1852], ["N", 0.8333, 0.6667, 0.1852], ["N", 0.8333, 0.1667, 0.1852], ["Ga", 0.0, 0.5, 0.2282], ["Ga", 0.1667, 0.8333, 0.2282], ["Ga", 0.0, 0.0, 0.2282], ["Ga", 0.1667, 0.3333, 0.2282], ["Ga", 0.3333, 0.6667, 0.2282], ["Ga", 0.3333, 0.1667, 0.2282], ["Ga", 0.5, 0.5, 0.2282], ["Ga", 0.6667, 0.8333, 0.2282], ["Ga", 0.5, 0.0, 0.2282], ["Ga", 0.6667, 0.3333, 0.2282], ["Ga", 0.8333, 0.6667, 0.2282], ["Ga", 0.8333, 0.1667, 0.2282], ["N", 0.1667, 0.6667, 0.2422], ["N", 0.3333, 1.0, 0.2422], ["N", 0.1667, 0.1667, 0.2422], ["N", 0.3333, 0.5, 0.2422], ["N", 0.5, 0.8333, 0.2422], ["N", 0.5, 0.3333, 0.2422], ["N", 0.6667, 0.6667, 0.2422], ["N", 0.8333, 1.0, 0.2422], ["N", 0.6667, 0.1667, 0.2422], ["N", 0.8333, 0.5, 0.2422], ["N", 0.0, 0.8333, 0.2422], ["N", 1.0, 0.3333, 0.2422], ["H", 0.3333, 1.0, 0.2646], ["H", 0.1667, 0.1667, 0.2646], ["H", 0.3333, 0.5, 0.2646], ["H", 0.5, 0.8333, 0.2646], ["H", 0.6667, 0.6667, 0.2646], ["H", 0.6667, 0.1667, 0.2646], ["H", 0.8333, 0.5, 0.2646], ["H", 0.0, 0.8333, 0.2646], ["H", 1.0, 0.3333, 0.2646], ["O", 0.1491, 0.8371, 0.6578], ["O", 0.5211, 0.2581, 0.6986], ["O", 0.5884, 0.5458, 0.8531], ["O", 0.7648, 0.0786, 0.8819], ["O", 0.1655, 0.4245, 0.8676], ["Al", 0.1498, 0.9411, 0.8312], ["Hf", 0.1056, 0.0946, 0.8997], ["Al", 0.161, 0.1842, 0.8352], ["O", 0.1911, 0.7, 0.7059], ["O", 0.7083, 0.8017, 0.8136], ["O", 0.8071, 0.4574, 0.7073], ["O", 0.4237, 0.9652, 0.9551], ["Al", 0.7667, 0.6781, 0.8401], ["Al", 0.6145, 0.6209, 0.889], ["O", 0.7753, 0.1738, 0.94], ["O", 0.0001, 0.4459, 0.96], ["O", 0.2359, 0.5876, 0.8109], ["Al", 0.9621, 0.6669, 0.7722], ["O", 0.8378, 0.2376, 0.7705], ["O", 0.1029, 0.2496, 0.7511], ["O", 0.3909, 0.0028, 0.7293], ["O", 0.6507, 0.4932, 0.9085], ["Al", 0.5049, 0.3116, 0.7336], ["O", 0.9973, 0.1921, 0.9727], ["Hf", 0.5417, 0.0794, 0.6987], ["O", 0.8508, 0.5898, 0.8604], ["O", 0.7602, 0.5865, 0.8074], ["O", 0.7407, 0.7838, 0.8695], ["O", 0.8795, 0.9954, 0.7713], ["O", 0.3454, 0.2133, 0.753], ["Al", 0.1895, 0.7075, 0.7993], ["Al", 0.9647, 0.2877, 0.9461], ["Al", 0.966, 0.1849, 0.7773], ["O", 0.3251, 0.5783, 0.7445], ["Al", 0.3942, 0.1748, 0.7882], ["O", 0.6753, 0.9212, 0.9653], ["O", 0.5583, 0.4885, 0.7245], ["Al", 0.8115, 0.3482, 0.7401], ["Hf", 0.7248, 0.9729, 0.9246], ["O", 0.654, 0.8254, 0.6557], ["Al", 0.3877, 0.8137, 0.9322], ["O", 0.2765, 0.2721, 0.907], ["Al", 0.6897, 0.428, 0.7869], ["O", 0.9305, 0.7035, 0.9168], ["Al", 0.4718, 0.4349, 0.827], ["O", 0.1289, 0.0359, 0.7097], ["Al", 0.1159, 0.7954, 0.928], ["O", 0.2695, 0.3528, 0.7101], ["O", 0.238, 0.7636, 0.9128], ["Hf", 0.8924, 0.3556, 0.6815], ["Al", 0.8246, 0.5375, 0.8974], ["O", 0.0272, 0.2582, 0.9136], ["Al", 0.17, 0.6934, 0.669], ["O", 0.0243, 0.5328, 0.6564], ["Al", 0.1997, 0.1864, 0.7296], ["Hf", 0.7009, 0.9348, 0.8488], ["O", 0.6747, 0.3634, 0.9575], ["Al", 0.849, 0.7922, 0.9337], ["O", 0.7881, 0.8224, 0.7075], ["O", 0.8312, 0.3798, 0.9011], ["O", 0.0207, 0.1462, 0.8624], ["O", 0.6094, 0.7397, 0.7546], ["Al", 0.8813, 0.5028, 0.8302], ["O", 0.4913, 0.4516, 0.6569], ["O", 0.3794, 0.2052, 0.9601], ["O", 0.7578, 0.0866, 0.8204], ["Al", 0.8733, 0.8648, 0.7954], ["Al", 0.3458, 0.4423, 0.6761], ["O", 0.4952, 0.4884, 0.9579], ["Al", 0.8043, 0.8219, 0.6707], ["O", 0.1992, 0.3919, 0.6554], ["O", 0.9705, 0.9516, 0.6565], ["O", 0.1443, 0.7439, 0.7638], ["O", 0.9114, 0.9621, 0.9193], ["O", 0.8906, 0.7779, 0.7644], ["Al", 0.3694, 0.0754, 0.9361], ["O", 0.2291, 0.0986, 0.8085], ["O", 0.4361, 0.5571, 0.9007], ["Al", 0.1383, 0.9916, 0.6735], ["O", 0.7876, 0.6576, 0.6584], ["Al", 0.4888, 0.6218, 0.9375], ["O", 0.2541, 0.8655, 0.8229], ["O", 0.5086, 0.8491, 0.8326], ["O", 0.3312, 0.7134, 0.6541], ["O", 0.0122, 0.6363, 0.8088], ["O", 0.7436, 0.3478, 0.8143], ["Al", 0.131, 0.4345, 0.8293], ["Al", 0.1715, 0.4165, 0.7316], ["Hf", 0.9446, 0.2755, 0.8766], ["O", 0.9663, 0.8584, 0.8251], ["O", 0.7163, 0.3566, 0.6553], ["O", 0.6237, 0.2971, 0.7571], ["O", 0.6686, 0.7281, 0.9252], ["Al", 0.7101, 0.1897, 0.7994], ["O", 0.3199, 0.3337, 0.8478], ["Al", 0.4935, 0.7886, 0.6749], ["O", 0.5025, 0.8691, 0.7091], ["Hf", 0.3224, 0.8041, 0.7358], ["O", 0.1015, 0.7736, 0.965], ["O", 0.1696, 0.0425, 0.8621], ["Hf", 0.6644, 0.466, 0.6823], ["Al", 0.7953, 0.8434, 0.7436], ["O", 0.51, 0.0981, 0.7998], ["O", 0.522, 0.2047, 0.9171], ["O", 0.8648, 0.2046, 0.656], ["Al", 0.301, 0.4051, 0.8828], ["O", 0.0103, 0.3979, 0.7197], ["O", 0.0819, 0.2649, 0.8106], ["Al", 0.5252, 0.3598, 0.9385], ["O", 0.9655, 0.409, 0.8424], ["O", 0.3874, 0.6806, 0.9564], ["Al", 0.429, 0.9286, 0.8129], ["O", 0.8708, 0.8175, 0.9713], ["Hf", 0.5023, 0.7156, 0.7936], ["Al", 0.7008, 0.272, 0.9275], ["O", 0.7377, 0.2023, 0.7122], ["O", 0.2781, 0.1276, 0.6559], ["O", 0.8505, 0.4963, 0.7633], ["O", 0.1928, 0.9856, 0.9222], ["O", 0.4499, 0.619, 0.6913], ["O", 0.439, 0.5306, 0.8021], ["O", 0.5174, 0.9939, 0.6587], ["Al", 0.488, 0.6041, 0.7284], ["O", 0.5091, 0.3398, 0.8023], ["O", 0.5342, 0.8632, 0.9098], ["O", 0.3941, 0.8187, 0.7816]]}, "definitions": "The barrier for holes is the channel's valence edge less the insulator's, and that for electrons is the insulator's conduction edge less the channel's. By our own rule, the glass's valence edge passes over one filled level for every 20 anions, which in oxides usually puts it 0.2 to 0.7 eV under the highest, and with nitrogen can put it further. Its conduction edge passes over up to as many empty levels that are spread over fewer than ten atoms.", "run_times": ["r²SCAN and HSE06 on the channel's crystal (4 atoms): 11 s on 16 vCPUs (Intel Xeon).", "melt, quench and vibrations of the glass with PET-MAD, 6 runs (117 atoms): 940 to 1,363 s each on 4 vCPUs (Intel Xeon).", "r²SCAN relaxation of the glass in the DFT code, 6 runs (117 atoms): 84 to 136 s each on 16 vCPUs (AMD EPYC).", "levels of the glass in the DFT code, once with HSE06 and twice with dielectric-dependent PBE0, 6 runs (117 atoms): 218 to 411 s each on 16 vCPUs (AMD EPYC).", "melt and quench of the insulator on the channel with PET-MAD, 10 runs (294 atoms): 1,161 to 2,501 s each on 16 vCPUs (AMD EPYC).", "r²SCAN relaxation of the stack in the DFT code, 10 runs (384 atoms): 288 to 586 s each on 16 vCPUs (AMD EPYC, Intel Xeon)."]}